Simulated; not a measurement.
{"formula": "V2Br3Cl3", "space_group": "P1", "property": "magnetic ground state among collinear orders", "method": {"name": "r²SCAN+U+rVV10 (U = 1 eV on V)", "program": "dft", "known_error": "On oxides and halides with a U in our tests, it told rightly whether a magnet has a net moment or is an antiferromagnet in 158 of 184, missed measured ordered moments by 0.3 μB on average, and gave an order to 10 of 11 that really have none. Its competing phases and elements may have used any of our builds. Put on one zero, their energies agreed within 0.13 meV per atom in nine of ten, but about one magnetic run in fifty ended in another state."}, "notes": ["The moments are spins alone, and a site's is that within a sphere whose radius is about 0.4 of its atom's shortest bond.", "A label such as V2 counts that element's sites, in the structure's order.", "In our tests on five chlorides and bromides, the gap in r²SCAN with a U was up to 1.5 eV too narrow.", "With a U, an order of the d orbitals can distort a crystal far more than it really does."], "caution": "Some of these results are doubtful; see the notes after them.", "values": {"magnetic_order": "antiferromagnetic", "kind_of_order_is_decided_in_this_method": true, "net_moment_μB_per_formula_unit": 0.0, "site_moments_μB": {"V2": [1.71, -1.71], "V1": [1.72, -1.72]}, "list_of_orders": [{"order": "the ground state's order (spins opposed in all of the V1–V2 pairs at 3.02 Å, all at 3.05 Å, none of the V2–V2 pairs at 6.24 Å and all at 6.35 Å)", "energy_meV_per_magnetic_atom": -42}, {"order": "spins opposed in all of the V1–V2 pairs at 3.02 Å, all at 3.05 Å, none of the V2–V2 pairs at 6.24 Å and none at 6.35 Å", "energy_meV_per_magnetic_atom": -41}, {"order": "spins opposed in all of the V1–V2 pairs at 3.02 Å, all at 3.05 Å, all of the V2–V2 pairs at 6.24 Å and none at 6.35 Å", "energy_meV_per_magnetic_atom": -41}, {"order": "parallel spins", "energy_meV_per_magnetic_atom": 0}]}, "structure": {"cell": {"a": 6.045, "b": 6.238, "c": 6.357, "alpha": 118.8, "beta": 90.72, "gamma": 90.28}, "sites": [["V", "1a", 0, 0, 0], ["V", "1a", 0.4966, 0.0002, 0.0004], ["Br", "1a", 0.2444, 0.3235, 0.3154], ["Br", "1a", 0.7431, 0.9863, 0.3118], ["Br", "1a", 0.7522, 0.6783, 0.6873], ["Cl", "1a", 0.2468, 0.7055, 0.0035], ["Cl", "1a", 0.254, 0.0124, 0.7125], ["Cl", "1a", 0.7492, 0.2916, 0.9947]], "relaxed_in": "r²SCAN+U+rVV10 (U = 1 eV on V)", "starting_structure": "a calculated one from the Open Quantum Materials Database"}, "ground_state": {"method": "r²SCAN+U+rVV10", "program": "dft", "energy_above_hull_meV_per_atom": 37}, "notes_on_the_results": {"notes": ["By their coarse meshes of k-points, the list's energies can be several meV off.", "The crystal's relaxation began in space group Pm with 8 atoms in the primitive cell, and didn't keep that symmetry.", "Spins are opposed in all of the V1–V2 pairs at 3.00 Å and in all at 3.04 Å.", "This is the lowest state found from 17 collinear starts. The list's distances and energies, per V, are from rougher runs with fewer k-points, on the structure relaxed from parallel spins. With the two compared states relaxed and with the full k-points, this state lies 48 meV per V below parallel spins. The list leaves out further states, from −41 up.", "The electrons with a U may settle in several states, and this is the lowest that a search found in this cell. The orbitals with a U have less symmetry than the starting structure, and the atoms were free to follow."]}}